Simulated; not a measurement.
{"formula": "CaSc2PaS6", "space_group": "R3", "property": "band gap", "method": {"name": "HSE06, without phonons or spin–orbit coupling", "program": "dft", "known_error": "We have no test on such magnets, and in our tests on four magnetic dioxides of actinides HSE06 missed the measured gap by 0.3 eV on average."}, "notes": ["HSE06's band edges were sought on its k-mesh, at points where the ground state's bands lie at or near their edges, and where its own levels pointed to a narrower gap. So a place that symmetry doesn't fix is usually taken from those bands, and is only rough.", "Spin–orbit coupling, which is left out, splits a partly filled f shell, and may change this gap markedly.", "Coordinates of k are in the reciprocal axes of the conventional cell.", "The remaining notes are on the crystal's structure and ground state.", "Few compounds of Pa have been made, so a missing competing phase is likelier than usual.", "A partly filled 5f shell has several states in r²SCAN, and a calculation can end in one that is up to 0.1 eV per atom above the lowest, with another gap and another ranking of the magnetic orders.", "r²SCAN puts the filled 5f levels of protactinium too high and the empty ones too low, so the real gap may be much wider than r²SCAN's.", "r²SCAN can choose the wrong magnetic order, or give one to a crystal that really has none."], "caution": "The crystal's structure or ground state is in some doubt; see the notes after the results.", "values": {"band_gap_eV": 2.12, "gap_type": "direct", "valence_top_at": "near k = (0.33, 0.33, 0)", "conduction_bottom_at": "near k = (0.33, 0.33, 0)", "least_direct_gap_eV": 2.12, "band_gap_with_spin_orbit_eV": null}, "structure": {"cell": {"a": 6.768, "c": 17.834}, "sites": [["Ca", "3a", 0, 0, 0], ["Sc", "3a", 0, 0, 0.2049], ["Sc", "3a", 0, 0, 0.7081], ["Pa", "3a", 0, 0, 0.5075], ["S", "9b", 0.0453, 0.3476, 0.7799], ["S", "9b", 0.0613, 0.7123, 0.279]], "relaxed_in": "r²SCAN", "starting_structure": "a calculated one from the Alexandria database"}, "ground_state": {"method": "r²SCAN", "program": "dft", "energy_above_hull_meV_per_atom": 60, "band_gap_eV": 0.58, "band_gap_with_spin_orbit_eV": 0.45, "magnetic_order": "ferromagnetic"}, "notes_on_the_results": {"notes": ["Both edges belong to the majority spin.", "The valence bands are as high at the zone-boundary point k = (0, 0.5, 1), to within 0.01 eV.", "HSE06 with spin–orbit coupling isn't set up here for magnets. The change that the coupling makes in r²SCAN would leave a gap of 2.00 eV, but what it does to this partly filled shell there needn't hold in HSE06.", "The remaining notes are on the crystal's structure and ground state.", "The ground state's moments on protactinium are the spins alone, without the orbital moments that spin–orbit coupling brings. The real moments on protactinium, and their order, may be quite different, or they may vanish."]}, "run_times": {"this_property": ["HSE06 single point with band energies, 2 runs (10 atoms, 3×3×3 k-mesh, bands at 6 k-points, spin-polarised): 1.9 to 2.7 min each on 16 vCPUs.", "PBEsol+U single point, 2 runs (10 atoms, 16 k-points, spin-polarised): 7 to 43 s each on 4 vCPUs (Intel Xeon).", "PBEsol+U search for the lowest filling of the orbitals (10 atoms, 16 k-points, spin-polarised, light settings): 34 s on 4 vCPUs (Intel Xeon).", "Together these used 79 vCPU-minutes."]}}